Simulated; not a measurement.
{"material": "P-3m1 SiTe₂(10-10) on Fm-3m Co₂MnSi(111)", "family": "joints between two conductors", "design": {"substrate": "Co2MnSi", "film": "SiTe2", "fit": 1}, "method": "One abrupt interface between two stoichiometric slabs in vacuum, at 0 K, with the film strained to the substrate. Indices are on the axes of each space group's standard setting. Each crystal was relaxed beforehand in r²SCAN+rVV10 in VASP. The learned potential PET-MAD ranked its faces and endings, and with D3 chose the arrangement, and but for magnetic metals and some other magnets set the film's thinning and inner displacements and each slab's far face, which DFT holds as they are. r²SCAN+rVV10 in our DFT code (PAW, 480 eV, dipole correction) relaxed up to 6 Å on each side of the interface, and the same atoms of each slab alone, for up to three pairs of endings. The values are those of the pair with the highest work of separation less the cost of its two cuts, which is the potential's less what the bare slabs gain in DFT.", "check_against_measurements": {"summary": "The works were compared with published values for 30 pairs. The 6 pairs of solid elements, whose values rest on estimated surface energies, were 0.27 J/m² off (root mean square), but the 24 of a metal on a carbide, nitride or boride, mostly measured as liquid drops and then raised by 28% (the median by which the solid metals' calculated surface energies exceed their liquids' measured surface tensions), were 1.3 J/m² too high on average, and their differences hardly beat predicting none (1.15 against 1.26 J/m²). The work functions of 41 faces, nearly all of elements, were 0.31 eV off, and 0.11 eV too low on average. Works between other compounds, and the distance, are unchecked. About a fifth of the library was added after this comparison: most of its magnets, ordered alloys and semimetals, every crystal of over 24 atoms, and those with Pr, Nd or a noble gas.", "properties": {"work of separation": {"bar": "missed, with an error in a change of 1.18 J/m², against a bar of 0.45 and 1.44 for predicting no change", "least_change_taken_as_resolved": "1.45 J/m²"}, "contact potential": {"bar": "missed, with an error in a change of 0.41 eV, against a bar of 0.30 and 0.82 for predicting no change", "least_change_taken_as_resolved": "0.45 eV"}}}, "warnings": ["Nothing tests how far the two crystals would react in time, or whether this interface could be grown. Other faces, endings or oxygen contents can give very different values."], "caution": "Some of these results are doubtful; see the notes after them.", "substrate": {"formula": "Co2MnSi", "space_group": "Fm-3m", "lattice_lengths_A": [5.573, 5.573, 5.573], "face": "(111)", "cells_in_the_ending": 1, "outer_planes_before_relaxing": "Co, Mn at 0.8 Å, Co at 1.6 Å, Si at 2.4 Å", "on_the_relaxed_bare_face": "each element's outermost atom lies at a depth of 0.0 Å for Co, 0.8 Å for Mn and 2.3 Å for Si", "bare_work_function_eV": 3.93}, "film": {"formula": "SiTe2", "space_group": "P-3m1", "lattice_lengths_A": [3.786, 3.786, 6.783], "face": "(10-10)", "cells_in_the_ending": 1, "outer_planes_before_relaxing": "Te, Si at 1.1 Å, Te at 2.2 Å", "on_the_relaxed_bare_face": "each element's outermost atom lies at a depth of 0.0 Å for Te and 1.5 Å for Si", "note": "The lattice lengths are the unstrained crystal's, and the bare levels the strained film's.", "bare_work_function_eV": 4.78}, "fit": "1 cell of SiTe₂(10-10) on 2 of Co₂MnSi(111), with [1-210] along [10-1], in 26.9 Å² and 44 atoms; the film is strained by +4.1% and +0.6% in the plane and −2.5% along its normal", "values": {"work_of_separation_J_per_m2": 3.95, "shortest_distance_across_A": 2.27, "contact_potential_eV": 0.85}, "standard_errors": {}, "definitions": {"work_of_separation_J_per_m2": "The energy to part the interface into two relaxed slabs, with the film still strained.", "shortest_distance_across_A": "The shortest distance between an atom of the substrate and one of the film.", "contact_potential_eV": "The film's work function less the substrate's, on the bare faces that join."}, "search": ["the learned potential PET-MAD, with D3's dispersion, relaxed 48 placings of 3 pairs of endings, and has a work of separation of 3.74 J/m² for this one", "Co₂MnSi ends, before relaxing and in one cell of its face, in Co, Mn at 0.8 Å, Co at 1.6 Å, Si at 2.4 Å", "SiTe₂ ends, before relaxing and in one cell of its face, in Te, Si at 1.1 Å, Te at 2.2 Å", "the potential has no spin, and was given Ni in place of Co", "in the search, ferromagnetic Co₂MnSi kept its bulk's structure throughout"], "other_endings": ["in the same DFT with Co₂MnSi ending in Mn, Co at 0.8 Å, Si at 1.6 Å, Co at 2.4 Å, which ranks 1.02 J/m² behind: contact potential +0.65 eV and work of separation 2.82 J/m², with a bare work function of 4.13 eV for Co₂MnSi and Si–Co nearest across (its joined cell's furthest atom, of Si, moved 2.52 Å; less sure, for a rearranged joined cell, a rearranged bare slab and a slab that may have changed form)"], "bonding": "shortest distance across 2.27 Å (Si–Co, the film's atom first); contacts within 1.17 times their covalent radii and 0.7 Å of both atoms' shortest: Si–Co 14.9 per nm² at 2.27–2.40 Å, Te–Co 18.6 per nm² at 2.50–2.61 Å, Si–Mn 11.2 per nm² at 2.66–2.76 Å, Te–Mn 11.2 per nm² at 2.83–2.91 Å", "structure": {"cell_A": [[3.941, 0.0, 0.0], [0.0, 6.826, 0.0], [0.0, 0.0, 40.32]], "symbols": "Si Co Mn Co Si Co Mn Co Si Co Mn Co Si Co Mn Co Si Co Mn Co Si Co Mn Co Si Co Mn Co Si Co Mn Co Te Si Te Te Si Te Te Si Te Te Si Te", "substrate_atoms": 32, "positions_from_the_learned_potential_A": [[1.97, 1.14, 7.42], [0.0, 2.28, 8.23], [0.0, 0.0, 9.03], [1.97, 1.14, 9.84], [0.0, 2.28, 10.64], [0.0, 0.0, 11.45], [1.97, 1.14, 12.25], [0.0, 2.28, 13.06], [0.0, 0.0, 13.86], [1.97, 1.14, 14.66], [0.0, 2.28, 15.47], [0.0, 0.0, 16.27], [1.97, 1.14, 17.08], [0.0, 2.28, 17.88], [0.0, 0.0, 18.69], [1.97, 1.14, 19.49], [3.94, 4.55, 7.42], [1.97, 5.69, 8.23], [1.97, 3.41, 9.03], [3.94, 4.55, 9.84], [1.97, 5.69, 10.64], [1.97, 3.41, 11.45], [0.0, 4.55, 12.25], [1.97, 5.69, 13.06], [1.97, 3.41, 13.86], [0.0, 4.55, 14.66], [1.97, 5.69, 15.47], [1.97, 3.41, 16.27], [0.0, 4.55, 17.08], [1.97, 5.69, 17.88], [1.97, 3.41, 18.69], [0.0, 4.55, 19.49], [0.54, 4.09, 32.9], [2.52, 3.47, 31.38], [1.75, 1.28, 30.4], [3.13, 4.63, 29.21], [1.31, 2.85, 28.2], [3.21, 1.29, 27.14], [1.24, 4.55, 26.05], [0.05, 2.55, 25.05], [2.03, 1.73, 23.58], [0.16, 5.51, 21.97], [2.02, 5.74, 20.14], [3.94, 2.24, 20.49]], "relaxed_positions_A": [[1.97, 1.14, 7.42], [0.0, 2.28, 8.23], [0.0, 0.0, 9.03], [1.97, 1.14, 9.84], [0.0, 2.28, 10.64], [0.0, 0.0, 11.45], [1.97, 1.14, 12.25], [0.0, 2.28, 13.06], [0.0, 0.0, 13.86], [1.97, 1.14, 14.67], [0.0, 2.28, 15.47], [-0.0, -0.01, 16.28], [1.97, 1.15, 17.04], [0.0, 2.29, 17.87], [-0.0, -0.01, 18.7], [1.97, 1.1, 19.37], [3.94, 4.55, 7.42], [1.97, 5.69, 8.23], [1.97, 3.41, 9.03], [3.94, 4.55, 9.84], [1.97, 5.69, 10.64], [1.97, 3.41, 11.45], [0.0, 4.55, 12.25], [1.97, 5.69, 13.06], [1.97, 3.41, 13.86], [0.0, 4.55, 14.67], [1.97, 5.69, 15.46], [1.97, 3.42, 16.29], [0.0, 4.55, 17.08], [1.97, 5.69, 17.86], [1.97, 3.46, 18.76], [-0.0, 4.61, 19.58], [0.56, 4.24, 32.91], [2.54, 3.62, 31.4], [1.77, 1.43, 30.41], [3.15, 4.79, 29.23], [1.33, 3.01, 28.22], [3.23, 1.44, 27.15], [1.26, 4.71, 26.06], [0.0, 2.75, 25.04], [1.97, 1.84, 23.62], [0.08, 5.46, 22.05], [1.98, 5.82, 20.2], [3.93, 2.19, 20.47]], "largest_force_eV_per_A": 0.056}, "notes_on_the_results": {"warnings": ["The joined cell has rearranged, moving an atom of Si in SiTe₂ by 3.3 Å, and another search could end elsewhere.", "The crystals have begun to react or mix, and the values include that. These atoms have lost at least half of their shortest bonds to their own crystal, and are bonded to the other: 1 Si of SiTe₂ (from Te to Co) and 1 Te of SiTe₂ (from Si to Co).", "Alone, the slab of SiTe₂ has rearranged, moving an atom of Te by 2.1 Å. Its bare levels are that slab's, and the work is measured against it.", "In the joined cell, through much of the slab of SiTe₂, some distances between neighbours have changed by about 0.6 Å beyond any strain, so it may no longer have the structure that is named."]}, "run_times": ["structure search with the learned potential PET-MAD and D3 (44 atoms): 100 s on 16 vCPUs (AMD EPYC).", "r²SCAN+rVV10 relaxation of a slab in our DFT code, 5 runs (12 to 44 atoms): 31 to 1,330 s each on 16 vCPUs (AMD EPYC, Intel Xeon).", "r²SCAN+rVV10 single point of a slab in our DFT code, 5 runs (12 to 44 atoms): 17 to 536 s each on 16 vCPUs (AMD EPYC, Intel Xeon)."]}